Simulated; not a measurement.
{"material": "amorphous Ta₆₄Si₂₃Hf₁₃ oxide", "nominal_atomic_percent": {"Hf": 3.92, "O": 69.88, "Si": 6.93, "Ta": 19.28}, "how_its_cells_were_made": "The learned potential PET-MAD-S 1.6 cooled 6 melts of about 102 atoms (starting temperature 4300 to 4400 K) at 94 to 97 K/ps, with its pressure corrected to DFT's, to 45% of their starting temperature, and then to 300 K in a few ps. VASP, in r²SCAN+rVV10 without spin, then relaxed each glass's atoms and volume at 0 K. Springs kept the hot anions from pairing. So fast a quench leaves more disorder than a real glass has, and the composition may really crystallise or unmix.", "cell": "Number 3 of 6. One cell's values scatter about the glass's.", "atoms_in_the_cell": {"Hf": 4, "O": 72, "Si": 7, "Ta": 20}, "structure": {"method": "A learned potential's quench, last relaxed in r²SCAN+rVV10 by our DFT code.", "cubic_cell_side_angstrom": 11.557, "positions_angstrom": {"Hf": [[1.91, 3.9, 4.54], [8.34, 8.55, 4.75], [8.94, 5.32, 10.23], [2.18, 0.19, 4.72]], "O": [[10.94, 4.89, 10.12], [9.74, 8.49, 8.05], [3.16, 5.62, 4.48], [3.09, 2.15, 0.33], [10.65, 11.4, 6.96], [4.17, 3.37, 4.87], [0.52, 10.68, 4.9], [9.28, 0.39, 9.22], [4.13, 1.15, 8.69], [9.9, 2.39, 7.62], [2.2, 0.09, 6.8], [0.19, 6.49, 1.53], [5.76, 11.29, 7.16], [1.63, 4.57, 2.67], [7.04, 4.63, 10.24], [1.84, 0.52, 9.69], [3.66, 9.99, 8.6], [6.8, 4.7, 6.75], [2.17, 8.16, 3.84], [5.04, 8.04, 0.24], [9.1, 4.98, 8.2], [6.57, 0.69, 9.95], [6.67, 6.01, 1.33], [9.58, 10.04, 4.8], [1.79, 1.98, 4.3], [2.79, 6.74, 1.47], [8.68, 3.33, 5.33], [11.39, 3.83, 4.58], [10.18, 1.99, 2.2], [9.2, 4.18, 2.73], [1.59, 4.82, 0.08], [9.54, 9.76, 10.56], [4.65, 9.15, 4.94], [6.87, 4.97, 3.79], [1.77, 3.42, 9.53], [10.43, 8.68, 1.26], [5.33, 6.38, 5.56], [4.82, 6.87, 3.15], [7.16, 9.8, 0.16], [1.38, 6.7, 8.97], [11.12, 0.04, 0.35], [11.03, 7.62, 10.64], [1.45, 9.24, 0.57], [4.56, 4.34, 2.32], [4.58, 10.83, 10.87], [2.95, 7.34, 6.48], [0.47, 9.77, 9.65], [7.0, 9.8, 9.09], [4.81, 2.94, 10.22], [5.8, 11.23, 2.01], [8.87, 7.05, 3.48], [4.17, 9.4, 2.21], [11.51, 6.94, 6.89], [1.11, 9.12, 7.5], [8.84, 3.0, 10.99], [1.69, 4.5, 6.52], [8.27, 7.14, 9.68], [6.88, 9.06, 3.63], [7.94, 7.12, 6.27], [9.29, 6.19, 0.63], [8.2, 0.64, 6.84], [4.12, 0.03, 4.32], [8.5, 0.59, 0.3], [1.95, 10.82, 2.81], [7.29, 2.67, 8.45], [6.28, 2.72, 0.7], [6.82, 11.48, 4.79], [6.2, 7.16, 7.95], [0.02, 2.68, 11.3], [4.43, 5.14, 11.49], [10.26, 1.09, 4.69], [7.58, 9.57, 6.52]], "Si": [[6.55, 6.28, 6.63], [10.6, 7.18, 0.63], [7.14, 11.13, 6.33], [0.63, 4.03, 10.61], [10.63, 11.17, 5.3], [1.57, 5.64, 1.49], [9.58, 0.82, 7.69]], "Ta": [[7.79, 8.23, 8.25], [8.38, 3.61, 7.24], [2.31, 9.18, 2.24], [1.6, 6.22, 7.18], [5.4, 9.92, 0.65], [2.94, 2.01, 9.99], [1.95, 10.64, 8.29], [6.95, 2.79, 10.35], [4.56, 3.39, 0.63], [11.49, 8.09, 8.65], [4.8, 6.5, 1.24], [11.25, 9.8, 11.46], [8.11, 5.66, 2.55], [5.18, 11.22, 8.93], [10.1, 1.71, 0.43], [5.55, 10.54, 3.77], [8.14, 10.95, 10.46], [3.74, 7.56, 4.76], [9.97, 2.87, 4.04], [4.95, 4.83, 4.18]]}}, "density": {"method": "The volume that VASP's r²SCAN+rVV10 gave after the learned potential's quench.", "known_error": "It was 4% from the measured density (root mean square) in 45 oxide glasses and dense films.", "g_per_cm3": 6.11}, "thermal_conductivity": {"method": "Calculated by the harmonic theory of Allen and Feldman, in r²SCAN+rVV10 without spin, by our plane-wave PAW DFT code. That relaxed the cell's atoms again at its volume, to 0.003 eV/Å, and found its force constants by perturbation theory, at 500 eV and Γ. They were interpolated to 4×4×4 wavevectors, with the long-ranged forces of the Born charges. A mode's diffusivity sums its couplings to the others by the heat flux, and we gave that sum's delta function a Gaussian's standard deviation of 1.2 meV, which is four spacings of the lower half of the modes. The modes have Bose–Einstein statistics, and the structure is frozen at every temperature. Anharmonicity, the long free paths of sound waves, any electrons' heat and a film's interfaces are left out.", "known_error": "It usually reads low, and it failed its check on films. For about 55 bulk oxide glasses at room temperature, it gave a median 0.8 of the measured value, and 0.65 to 1.1 for eight in ten. About a quarter of those were measured as diffusivities, which we multiplied by our own heat capacities. For 19 oxide and nitride films the median was 0.8 too, but that range was 0.5 to 1.6, and it predicted the changes between one laboratory's films no better than assuming none. In–Zn and In–Ga–Zn oxides read 0.45 to 0.75, and no oxide of Hf or Zr could be checked. Other temperatures are nearly unchecked, and the cold values can be much lower still, as Si₃N₄'s was at 100 K.", "at_300_k_w_per_m_k": 0.513, "along_x_y_and_z_at_300_k_w_per_m_k": [0.526, 0.534, 0.48], "by_temperature_w_per_m_k": {"100 K": 0.283, "150 K": 0.366, "200 K": 0.428, "250 K": 0.476, "300 K": 0.513, "400 K": 0.567, "500 K": 0.6, "600 K": 0.622}}, "dielectric_response": {"method": "Perturbation theory in r²SCAN+rVV10 by our DFT code, on a shifted 2×2×2 mesh, with the ions' part from the harmonic modes at Γ. One soft mode can dominate that part in a cell.", "known_error": "These weren't themselves checked against measurements. In 356 oxide cells both constants were a median 2% above those of a method in VASP, whose static constant erred by about 25% against measured oxides. That one was 1.6 to 1.8 times too high for five of nine films with much La or Zr, and only 0.4 to 0.6 of the four highest measured constants, those of Nb₂O₅, SrTa₂O₆, LaLuO₃ and a bismuth borate.", "electronic_dielectric_constant": 3.47, "static_dielectric_constant": 12.3, "mean_born_charges_e": {"Hf": 5.08, "O": -2.18, "Si": 3.7, "Ta": 5.55}}, "run_times": ["r²SCAN+rVV10 relaxation, perturbation theory with a field and Allen–Feldman sums in our DFT code (103 atoms): 765 s on 16 vCPUs (AMD EPYC)."]}